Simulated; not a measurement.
{"formula": "PrPtAl", "space_group": "Pnma", "property": "surface energy and work function", "of": {"face": "(1 0 1)", "termination": "Pr, with Pt at 0.13 Å beneath it as cut"}, "method": {"name": "r²SCAN on a slab", "program": "our DFT code", "known_error": "In our r²SCAN tests, work functions were 0.2 eV too low on average and up to 0.7 (37 faces of 16 crystals), and five elements' mean surface energies within 21% of measurement; compounds' are untested."}, "notes": ["The surface stress is rough: in our test on one face of a metal, it went from 0.8 to 1.9 N/m with the mesh and the thickness.", "The cut breaks 12.5 Pr–Al (3.38 to 3.41 Å), 12.5 Pr–Pr (3.64 to 3.77 Å), 12.5 Pr–Pt (2.94 to 3.26 Å) and 4.2 Pt–Al (2.71 Å) bonds per nm², for the two new faces together.", "The slab is bare and stoichiometric. A learned potential (PET-OMat) chose its cut and starting positions, from which r²SCAN relaxed it. A reconstruction may have been missed, and no other thickness was tried.", "The values leave out spin–orbit coupling.", "The remaining notes are on the crystal's structure and ground state.", "Pr is calculated as trivalent, with its 4f electrons held in the core, so their moment and levels are left out. Its PAW file is pslibrary's, regenerated with an added f projector that was set by agreement with VASP.", "The ground state's values with spin–orbit coupling are our DFT code's without it, plus the changes that VASP finds in r²SCAN, since our DFT code can't add it with our PAW files that hold 4f electrons in the core."], "caution": "The crystal's structure or ground state is in some doubt; see the notes after the results.", "values": {"surface_energy_J_per_m2": 1.05, "work_function_eV": 2.67, "tensile_surface_stress_averaged_over_directions_N_per_m": 2.0, "outer_atoms_move_out_from_slab_middle_A": {"Pr": -0.06}}, "structure": {"cell": {"a": 7.227, "b": 4.519, "c": 7.821}, "sites": [["Pr", "4c", 0.031, 0.25, 0.1803], ["Pt", "4c", 0.2864, 0.25, 0.8873], ["Al", "4c", 0.1428, 0.25, 0.5669]], "relaxed_in": "r²SCAN", "starting_structure": "a calculated one from the Materials Project", "slab": {"atoms": 24, "thickness_A": 10.6, "surface_cell": {"a": 4.52, "b": 10.65, "gamma": 90.0}}}, "ground_state": {"method": "r²SCAN", "program": "our DFT code", "energy_above_hull_meV_per_atom": 0, "magnetic_order_without_4f_moments": "none"}, "notes_on_the_results": {"notes": ["The remaining notes are on the crystal's structure and ground state.", "Learned potentials relaxed some other structures of this formula and put them higher, and DFT didn't calculate them, so one may still be lower."]}, "run_times": {"this_property": ["The learned potential PET-OMat, first guess at the structure, which DFT may not use (12 atoms): 10 s on 4 vCPUs (AMD EPYC).", "The learned potential PET-OMat, screening and relaxations of candidate slabs, 3 runs (at most 112 atoms): from 37 s (1 face) to 4.7 min (13 faces) on 16 vCPUs, summing to 5.9 min.", "Our DFT code, r²SCAN relaxation in a fixed cell, 3 runs (24 atoms, cell with vacuum): from 26 s (40 k-points, 6 steps) to 55 s (40 k-points, 5 steps) on 16 vCPUs, summing to 1.9 min.", "Our DFT code, r²SCAN single point, 6 runs: from 12 s (12 atoms, 756 k-points) to 35 s (24 atoms, 72 k-points, cell with vacuum) on 16 vCPUs (AMD EPYC), summing to 2.7 min.", "Together these used 2.8 vCPU-hours.", "These runs were for 3 cuts of its faces together."]}}